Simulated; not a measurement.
{"formula": "AgRhS2", "space_group": "P3m1", "property": "band gap", "method": {"name": "HSE06, without phonons or spin–orbit coupling, but for the values that name the coupling", "program": "dft", "known_error": "In our tests on 13 compounds of Ru, Rh or Os without moments, to which it gave under 2.3 eV, HSE06's gap was always wider than the measured one, by 0.35 eV on average."}, "notes": ["HSE06's band edges were sought on its k-mesh, at points where the ground state's bands lie at or near their edges, and where its own levels pointed to a narrower gap. So a place that symmetry doesn't fix is usually taken from those bands, and is only rough.", "Coordinates of k are in the reciprocal axes of the conventional cell."], "caution": "The crystal's structure or ground state is in some doubt; see the notes after the results.", "structure": {"cell": {"a": 3.504, "c": 6.822}, "sites": [["Ag", "1a", 0, 0, 0], ["Rh", "1b", "1/3", "2/3", 0.4711], ["S", "1a", 0, 0, 0.644], ["S", "1c", "2/3", "1/3", 0.275]], "relaxed_in": "r²SCAN", "starting_structure": "a calculated one from the Alexandria database"}, "values": {"band_gap_eV": 1.56, "gap_type": "indirect", "valence_top_at": "near k = (0.11, 0, 0.11)", "conduction_bottom_at": "near k = (0.29, 0, 0.33)", "least_direct_gap_eV": 1.84, "least_direct_gap_at": "near k = (0.26, 0.03, 0.35)", "band_gap_with_spin_orbit_eV": 1.5}, "ground_state": {"method": "r²SCAN", "program": "dft", "energy_above_hull_meV_per_atom": 60, "band_gap_eV": 0.81, "magnetic_order": "none"}, "notes_on_the_results": {"notes": ["The gap with spin–orbit coupling is HSE06's, less the 0.06 eV that the coupling takes from the gap in r²SCAN on this structure.", "The remaining notes are on the crystal's structure and ground state.", "The crystal lies 60 meV per atom above another structure of this formula, one from OQMD in space group P2_1/m."]}, "run_times": {"this_property": ["HSE06 single point with band energies (4 atoms, 243 k-points, bands at 7 k-points): 18 s on 16 vCPUs (Intel Xeon).", "r²SCAN+SOC single point with band energies (4 atoms, 243 k-points, with a search for the band edges over many further k-points): 6 s on 16 vCPUs (Intel Xeon).", "Together these used 6.4 vCPU-minutes.", "Of these, the runs added for a study of the band edges with spin–orbit coupling (methods run: r²SCAN+SOC) used 96 vCPU-seconds.", "A calculation may also rest on runs that weren't added for it."]}}